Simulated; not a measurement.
{"formula": "K3Ca2US6", "space_group": "C2/m", "property": "electric field gradients and quadrupole couplings", "method": {"name": "r²SCAN+rVV10", "program": "dft", "known_error": "In our tests on 74 crystals, none a known magnet or with a U, 83 quadrupole couplings lay typically 10% from the measured ones, but small ones can be far off, and in four salts with nearly degenerate d orbitals Fe's Mössbauer splittings were mostly 1.6 to 3 times too large."}, "notes": ["The gradients are for atoms at rest. Vzz is the tensor's principal value of largest size. A coupling is the size of eQVzz/h, for the isotope's tabulated quadrupole moment Q (Stone, IAEA, INDC(NDS)-0833, 2021). A site's number counts its element's sites in the structure's order.", "Spin–orbit coupling is left out, which can move the gradients at and beside U. In our tests it moved some heavy elements' by next to nothing, and Bi's in Bi₂Se₃ by over half.", "The gradients are those of the magnetic state, whose order, uneven filling of the orbitals or slight distortion can give a site a gradient or an asymmetry that the structure's symmetry forbids. Where it makes a site's atoms differ, the largest is given. An NQR line leaves out the hyperfine field of that order, which would split it.", "The remaining notes are on the crystal's structure and ground state.", "A partly filled 5f shell has several states in r²SCAN, and a calculation can end in one that is up to 0.1 eV per atom above the lowest, with another gap and another ranking of the magnetic orders.", "The ground state's moments on uranium are the spins alone, without the orbital moments that spin–orbit coupling brings. The real moments on uranium, and their order, may be quite different, or they may vanish.", "r²SCAN puts the filled 5f levels of uranium too high and the empty ones too low, so the real gap may be much wider than r²SCAN's.", "With spin–orbit coupling a gap in r²SCAN+rVV10 is usually too narrow, so it needn't be nearer the real one than the gap without.", "r²SCAN+rVV10 can choose the wrong magnetic order, or give one to a crystal that really has none."], "caution": "The crystal's structure or ground state is in some doubt; see the notes after the results.", "values": {"sites": {"K1": {"Vzz_1e21_V_per_m2": -2.3, "asymmetry": 0.34, "Vzz_axis": "at 38° to its shortest bond (to S)", "isotope": "39K", "quadrupole_coupling_size_MHz": 3.36, "highest_NQR_line_MHz": 1.71}, "K2": {"Vzz_1e21_V_per_m2": -1.92, "asymmetry": 0.0, "Vzz_axis": "at 34° to its shortest bond (to S)", "isotope": "39K", "quadrupole_coupling_size_MHz": 2.8, "highest_NQR_line_MHz": 1.4}, "Ca": {"Vzz_1e21_V_per_m2": 0.99, "asymmetry": 0.09, "isotope": "43Ca", "quadrupole_coupling_size_MHz": 0.978, "highest_NQR_line_MHz": 0.209}, "U": {"Vzz_1e21_V_per_m2": null}, "S1": {"Vzz_1e21_V_per_m2": 0.84, "asymmetry": 0.35, "isotope": "33S", "quadrupole_coupling_size_MHz": 1.41, "highest_NQR_line_MHz": 0.72}, "S2": {"Vzz_1e21_V_per_m2": 0.87, "asymmetry": 0.34, "isotope": "33S", "quadrupole_coupling_size_MHz": 1.46, "highest_NQR_line_MHz": 0.746}}}, "structure": {"cell": {"a": 7.046, "b": 12.196, "c": 7.603, "beta": 107.99}, "sites": [["K", "2a", 0, 0, 0], ["K", "4g", 0, 0.3278, 0], ["Ca", "4h", 0, 0.1662, 0.5], ["U", "2d", 0, 0.5, 0.5], ["S", "4i", 0.2577, 0, 0.7051], ["S", "8j", 0.2241, 0.3439, 0.704]], "relaxed_in": "r²SCAN+rVV10", "starting_structure": "a calculated one from the Alexandria database"}, "ground_state": {"method": "r²SCAN+rVV10", "program": "dft", "energy_above_hull_meV_per_atom": 0, "magnetic_order": "ferromagnetic", "kind_of_order_is_decided_in_this_method": false}, "notes_on_the_results": {"notes": ["In 10²¹ V/m², Vzz comes out as +6.96 (asymmetry 0.05) at U. That isn't given as a value, since the f shell may be partly filled, and this calculation can't be relied on for which of its orbitals are filled.", "The remaining notes are on the crystal's structure and ground state.", "The magnetic order is undecided, since the lowest states are too close to rank with confidence. The spins lie 7.0 Å or more apart and hardly couple, so they would be paramagnetic at all but the lowest temperatures."]}, "run_times": {"this_property": ["r²SCAN+rVV10 single point with electric field gradients (12 atoms, 180 k-points, spin-polarised): 17 s on 16 vCPUs (AMD EPYC)."]}}